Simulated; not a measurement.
{"series": "Core levels of the products of the adsorption of the hydrides of Ge, As, Se and Br on bare NiSi(010), in the setting Pnma, whose b is the shortest axis", "what_changes": "the element", "about": "These values are gathered from the members' own records, and the series may have further members that aren't given here. A pair of members is compared in the methods that have both. The methods disagree on it if two put it in opposite orders, each by more than any stated margin, and it's otherwise too close to tell if one is within that margin. Signs are counted likewise. A percentage is null where the mean size is within the margin. Agreement between methods doesn't show that they're right.", "quantities": [{"quantity": "shift of the named atom's line from the free molecule's, in eV", "methods_and_checks": ["Plane-wave PAW DFT in VASP 6.6.1, as the difference of total energies with and without a core hole, corrected on a surface for the hole's periodic images. Each functional takes the same structure, which r²SCAN+rVV10 in our DFT code relaxed, mostly from a learned potential's proposal. Each element's binding energies are tied to one measured line, so the functionals' agreement on their size shows little, and it's their changes between members that test them. The runs have a frozen core, and on our test molecules r²SCAN's 2p shifts of Al, Si, P and S were on average 6 to 7% larger than all-electron PySCF's, by up to 0.6 eV, and some metals' were off by as large a share or more. A small shift whose initial- and final-state parts nearly cancel can be off by a larger one. A member with unlike atoms of an element gives the sort that its note names. Unless the quantity names an element, that atom can be of another element from one member to the next, as the one that binds comes first. Outside metals each face has its own zero, its vacuum level, so a change of binding energy between faces includes that of their potentials, and spectra wouldn't show it as it stands. Members can differ in their site and coverage, and their own records have the known errors."], "members": [{"member": "GeH4", "note": "3d5/2 of Ge in GeH3, bonded to 3 H, and to Si and 2 Ni of the surface; counted from free GeH4's Ge bonded to 4 H; its sort is unchecked against measurements", "r²SCAN": -2.35, "RPBE": -2.47, "PBEsol": -2.31}, {"member": "AsH3", "note": "3d5/2 of As in AsH, bonded to H, and to Si and 2 Ni of the surface; counted from free AsH3's As bonded to 3 H; its sort is unchecked against measurements", "r²SCAN": -3.32, "RPBE": -3.38, "PBEsol": -3.15}, {"member": "H2Se", "note": "3d5/2 of Se, bonded to Si and 2 Ni of the surface; counted from free H2Se's Se bonded to 2 H; its sort is unchecked against measurements", "r²SCAN": -4.06, "RPBE": -4.09, "PBEsol": -3.85}, {"member": "HBr", "note": "3d5/2 of Br, bonded to Si of the surface; counted from free HBr's Br bonded to H; its sort is unchecked against measurements", "r²SCAN": -3.82, "RPBE": -3.96, "PBEsol": -3.79}], "agreement": {"margin": 0.1, "all methods": {"on_each_member's_sign": {"agree": 4, "disagree": 0}, "on_each_pair's_order": {"agree": 5, "disagree": 0, "too_close_to_tell": 1}}, "RPBE against r²SCAN": {"on_each_member's_sign": {"agree": 4, "disagree": 0}, "on_each_pair's_order": {"agree": 6, "disagree": 0}, "mean_difference": -0.0875, "mean_absolute_difference_as_percent_of_the_mean_size": 2.6, "mean_absolute_difference_in_changes_between_members_as_percent_of_their_mean_size": 6.9}, "PBEsol against r²SCAN": {"on_each_member's_sign": {"agree": 4, "disagree": 0}, "on_each_pair's_order": {"agree": 5, "disagree": 0, "too_close_to_tell": 1}, "mean_difference": 0.112, "mean_absolute_difference_as_percent_of_the_mean_size": 3.3, "mean_absolute_difference_in_changes_between_members_as_percent_of_their_mean_size": 11.9}}}, {"quantity": "shift from the substrate's own line, of a surface atom that the species has changed, in eV", "methods_and_checks": ["Plane-wave PAW DFT in VASP 6.6.1, as the difference of total energies with and without a core hole, corrected on a surface for the hole's periodic images. Each functional takes the same structure, which r²SCAN+rVV10 in our DFT code relaxed, mostly from a learned potential's proposal. Each element's binding energies are tied to one measured line, so the functionals' agreement on their size shows little, and it's their changes between members that test them. The runs have a frozen core, and on our test molecules r²SCAN's 2p shifts of Al, Si, P and S were on average 6 to 7% larger than all-electron PySCF's, by up to 0.6 eV, and some metals' were off by as large a share or more. A small shift whose initial- and final-state parts nearly cancel can be off by a larger one. A member with unlike atoms of an element gives the sort that its note names. Unless the quantity names an element, that atom can be of another element from one member to the next, as the one that binds comes first. Outside metals each face has its own zero, its vacuum level, so a change of binding energy between faces includes that of their potentials, and spectra wouldn't show it as it stands. Members can differ in their site and coverage, and their own records have the known errors."], "members": [{"member": "GeH4", "note": "2p3/2 of surface Ni bonded to H and 5 Si, and to Ge of the species; its sort is unchecked against measurements", "r²SCAN": -0.62, "RPBE": -0.58, "PBEsol": -0.56}, {"member": "AsH3", "note": "2p3/2 of surface Ni bonded to 4 Si, and to As of the species; its sort is unchecked against measurements", "r²SCAN": -0.65, "RPBE": -0.63, "PBEsol": -0.63}, {"member": "H2Se", "note": "2p3/2 of surface Ni bonded to 5 Si, and to Se of the species; its sort is unchecked against measurements", "r²SCAN": -0.69, "RPBE": -0.66, "PBEsol": -0.65}, {"member": "HBr", "note": "2p3/2 of surface Si bonded to 4 Ni and Si, and to Br of the species; its sort is unchecked against measurements", "r²SCAN": 0.19, "RPBE": 0.14, "PBEsol": 0.17}], "agreement": {"margin": 0.1, "all methods": {"on_each_member's_sign": {"agree": 4, "disagree": 0}, "on_each_pair's_order": {"agree": 3, "disagree": 0, "too_close_to_tell": 3}}, "RPBE against r²SCAN": {"on_each_member's_sign": {"agree": 4, "disagree": 0}, "on_each_pair's_order": {"agree": 3, "disagree": 0, "too_close_to_tell": 3}, "mean_difference": 0.01, "mean_absolute_difference_as_percent_of_the_mean_size": 6.5, "mean_absolute_difference_in_changes_between_members_as_percent_of_their_mean_size": 10.5}, "PBEsol against r²SCAN": {"on_each_member's_sign": {"agree": 4, "disagree": 0}, "on_each_pair's_order": {"agree": 3, "disagree": 0, "too_close_to_tell": 3}, "mean_difference": 0.025, "mean_absolute_difference_as_percent_of_the_mean_size": 6.5, "mean_absolute_difference_in_changes_between_members_as_percent_of_their_mean_size": 9.7}}}]}